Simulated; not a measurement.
{"fragment": "AlFI3", "formula": "AlFI3", "face": "Al₃Ti(110)", "about": "Part of a network of reactions for the thermal atomic layer deposition of Al3Ti on itself. The slab was cut from the crystal at rev-vdW-DF2's lattice (a = 3.833, c = 8.610 Å), and is 8.1 Å thick, with its lowest 57% of atoms held and Al outermost. In rev-vdW-DF2 it had the lowest surface energy of 23 endings of 9 low-index faces that aren't polar, each in its smallest cell, at chemical potentials midway between those of the film's equilibria with its two neighbouring solids. In rev-vdW-DF2's tests of this slab with Cl, CO and an adatom, a finer k-mesh than the energies' moved an energy of adsorption by up to 0.03 eV (1.9%), a wider cell (where the site was the same) by 0.007 eV (0.5%), and more held layers by 0.07 eV (4.5%), where the percentages are of those energies' mean size.", "method": "Plane-wave PAW DFT. rev-vdW-DF2 made the structures and vibrations, from starts that learned potentials proposed, and r²SCAN+rVV10, optB88-vdW and RPBE are single points on those structures. optB88-vdW is close kin to rev-vdW-DF2, so their agreement shows little, and RPBE has no dispersion, so it binds large fragments too weakly. A star marks what is adsorbed. Each fragment is alone in its cell on a clean face, where a film that grows is crowded and rough. Energies are electronic, with no zero-point energy unless they say so. The slab is Al66Ti18, with its lowest 48 atoms held, in a cell of 1.40 nm² by 27.5 Å, with a dipole correction. Its k-mesh is 2×2 shifted for structures and 3×3 shifted for energies, which are extrapolated from a Gaussian smearing of 0.2 eV. Each energy had a search for lower electronic states. rev-vdW-DF2's also tested for a magnet, and the other methods have spin only where it found one. Free molecules and solids were relaxed in rev-vdW-DF2 too, in cells and meshes of their own, and each method has one cutoff for them and the slab. Atoms count as bonded within 1.22 times the sum of their covalent radii plus 0.1 Å, and hollows of different stacking aren't told apart. Wavenumbers are with the slab held still, so by the reduced mass the stretch of a bond to one of its atoms is too low, by up to about half where that atom is much the lighter.", "search": "The learned potential PET-MAD relaxed 112 starts, which were made by docking it at random sites. It then tried 96 changes to the lowest. Another learned potential relaxed 144 more starts. DFT relaxed 5 of the proposed structures.", "known_errors": ["Against 9 binding energies of H, O and small molecules on Ru, Rh and Ir, derived from measurements, the mean absolute error was 0.33 eV (29% of the mean size) in rev-vdW-DF2, 0.49 (43%) in r²SCAN+rVV10, 0.33 (29%) in optB88-vdW and 0.29 (25%) in RPBE. In rev-vdW-DF2, all of them were too strong. RPBE's error is mostly that of NH₃ and two alkanes, which it binds too weakly or not at all. In rev-vdW-DF2, 7 differences between them of over 0.2 eV (0.61 on average) were 25% off, and 100% had the right sign. So rev-vdW-DF2 missed our pass mark (0.2 eV and 25%, with differences under 50% off and 85% right in sign). Trends between faces are barely tested. No measured case had a halogen, a precursor or a large ligand, or was on Mo or a compound.", "In all 26 whole reactions that were checked against tabulated enthalpies (of metal halides, carbonyls and RuO₄), all four methods put the way from the gaseous precursor to the film too far uphill, by a mean 1.6 to 1.9 eV a molecule (47% to 57% of the mean size). Their spread doesn't show this error, and how it's shared among the steps is unknown.", "A random 75 early fragments were searched again, about three times as hard and from another seed. In rev-vdW-DF2 that found a state over 0.1 eV lower (3% of a mean formation energy) in 6 of them, by at most 0.8 eV. The larger ones among them had had about 50 to 65 starts on PET-MAD, where later ones have 112."], "first_starts_that_became_something_else_on_PET-MAD": {"AlFI2* + I*": 61, "AlFI* + 2 I*": 18, "AlI3* + F*": 2}, "formation_energy_eV": {"reaction": "Al(solid) + HF(g) + 3 HI(g) → AlFI3* + 2 H2(g)", "rev-vdW-DF2": -6.14, "r²SCAN+rVV10": -6.42, "optB88-vdW": -6.6, "RPBE": -5.02, "range": "1.58 eV, 26% of their mean size (0.46 eV without RPBE)", "signs": "agree"}, "in_rev-vdW-DF2": {"bonded": "F to 1 Al; I to 1 Al (×2)", "bonds_to_the_slab_Å": {"F2–Al(s)": [1.94], "I4–Al(s)": [3.06], "I5–Al(s)": [3.06]}, "own_bonds_Å": {"Al1–F2": 1.76, "Al1–I3": 2.48, "Al1–I4": 2.59, "Al1–I5": 2.58}, "bader_charge_e": -0.86, "bader_charges_e": {"Al1": 2.21, "F2": -0.97, "I3": -0.7, "I4": -0.7, "I5": -0.7}, "work_function_eV": {"clean": 4.3, "with_it": 4.72}, "largest_move_of_a_slab_atom_Å": 0.11, "wavenumbers_cm-1": "15 16 19 30 43 54 61 69 108 152 184 277 318 377 570", "poses_and_their_eV_above_it_on_the_structures_mesh": [["F to 1 Al; I to 1 Al (×2)", 0.0], ["F to 1 Al; I to 1 Al (×2)", 0.05], ["I to 1 Al (×2)", 0.16]], "structure_Å": "Al1 0.00 0.00 3.38; F2 0.69 -0.88 2.02; I3 0.91 -0.94 5.49; I4 0.66 2.48 3.07; I5 -2.51 -0.41 3.01; Al(s) 0.54 -1.14 0.10; Al(s) 0.51 3.07 0.07; Al(s) -2.20 -1.13 0.05"}, "run_times": ["a search for a fragment's poses with the learned potential PET-MAD (89 atoms): 578 s on 16 vCPUs (AMD EPYC).", "relaxations with a learned potential, and not DFT (89 atoms): 14 s on one shared H100.", "rev-vdW-DF2 relaxation of a slab, 6 runs (84 to 89 atoms): 22 to 284 s each on 16 vCPUs (AMD EPYC, Intel Xeon).", "rev-vdW-DF2 single point on a slab, with a search for lower electronic states, 3 runs (84 to 89 atoms): 15 to 295 s each on 16 vCPUs (AMD EPYC, Intel Xeon).", "r²SCAN+rVV10 single point on a slab, with a search for lower electronic states, 2 runs (84 to 89 atoms): 85 to 198 s each on 16 vCPUs (AMD EPYC, Intel Xeon).", "optB88-vdW single point on a slab, with a search for lower electronic states, 2 runs (84 to 89 atoms): 29 to 86 s each on 16 vCPUs (AMD EPYC, Intel Xeon).", "RPBE single point on a slab, with a search for lower electronic states, 2 runs (84 to 89 atoms): 21 to 45 s each on 16 vCPUs (AMD EPYC, Intel Xeon).", "rev-vdW-DF2 force constants of an adsorbate by finite differences in the DFT code (89 atoms): 370 s on 16 vCPUs (AMD EPYC)."]}